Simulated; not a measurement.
{"formula": "Se2S", "space_group": "C2", "property": "infrared spectrum", "method": {"name": "r²SCAN+rVV10, from the harmonic vibrations at Γ and the Born charges, with the response to a field in r²SCAN", "program": "dft", "known_error": "In our tests of r²SCAN on 200 measured infrared and Raman lines of 41 crystals, half of the frequencies were within 1.6% and nine in ten within 7%, soft ones worst, but no intensity was compared with a measurement."}, "notes": ["By symmetry, the optical modes are 3A + 3B, seen in both Raman and infrared spectra.", "Only a few kinds of bond are examined in naming a mode's motion, so it may also stretch others.", "The lines are at their harmonic, transverse frequencies. Stability away from Γ wasn't calculated. Intensities are areas, averaged over directions and for a mole of the formula as it's written. A relative one has the largest as 100. Brackets give the direction of the field that is absorbed. Only the main shares of the kinetic energy are given.", "The remaining notes are on the crystal's structure and ground state.", "The gap in r²SCAN+rVV10 is typically 20 to 30% too narrow, by our tests."], "structure": {"cell": {"a": 7.286, "b": 4.447, "c": 4.825, "beta": 90.69}, "sites": [["Se", "4c", 0.1148, 0, 0.3256], ["S", "2a", 0, 0.3068, 0]], "relaxed_in": "r²SCAN+rVV10", "starting_structure": "a calculated one from the Alexandria database"}, "values": {"infrared_active_lines": 6, "strongest_line_cm-1": 189, "its_intensity_km_per_mol": 37.4, "total_intensity_km_per_mol": 94.9, "highest_polar_longitudinal_frequency_cm-1": 331, "lines": [{"frequency_cm-1": 113, "symmetry": "B (⊥ b)", "relative_intensity": 52, "raman_active": true, "kinetic_energy": "Se 87%"}, {"frequency_cm-1": 164, "symmetry": "A (∥ b)", "relative_intensity": 36, "raman_active": true, "kinetic_energy": "Se 88%"}, {"frequency_cm-1": 189, "symmetry": "B (⊥ b)", "relative_intensity": 100, "raman_active": true, "kinetic_energy": "S 72%, Se 28%"}, {"frequency_cm-1": 230, "symmetry": "A (∥ b)", "relative_intensity": 0, "raman_active": true, "kinetic_energy": "Se 100%", "motion": "stretches Se–Se"}, {"frequency_cm-1": 329, "symmetry": "B (⊥ b)", "relative_intensity": 52, "raman_active": true, "kinetic_energy": "S 81%, Se 19%", "motion": "stretches Se–S"}, {"frequency_cm-1": 331, "symmetry": "A (∥ b)", "relative_intensity": 15, "raman_active": true, "kinetic_energy": "S 71%, Se 29%", "motion": "stretches Se–S"}]}, "ground_state": {"method": "r²SCAN+rVV10", "program": "dft", "energy_above_hull_meV_per_atom": 35, "magnetic_order": "none"}, "notes_on_the_results": {"notes": ["The Born charges, as means over directions and each element's atoms, are 0.27 for Se and −0.55 for S. A line's dipole needn't follow from the mean Born charges, since their principal values run from −0.80 to 1.12 for Se and from −1.02 to −0.12 for S.", "The remaining notes are on the crystal's structure and ground state.", "The crystal's relaxation began in space group P1 with 3 atoms in the primitive cell, and ended within 0.03 Å of the higher symmetry of space group C2."]}, "run_times": {"this_property": ["r²SCAN+rVV10 finite-difference Γ-point phonons with their ground state (3 atoms, 210 k-points): 1.7 min on 16 vCPUs (AMD EPYC).", "r²SCAN DFPT permittivity and Born charges with their ground state (3 atoms, 210 k-points, 480-point k-mesh for the field's response in a reduced basis, 1,440-point k-mesh for the sum of the electric susceptibility): 84 s on 16 vCPUs (AMD EPYC).", "Together these used 50 vCPU-minutes."]}}